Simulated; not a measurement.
{"formula": "Mg4RhPt2", "space_group": "R-3m", "property": "Bader charges", "method": {"name": "r²SCAN, with Bader's analysis of the density", "program": "our DFT code", "known_error": "In our tests on over 100 crystals, our DFT code's and VASP's mean charges of an element differed by 0.01 e in the median, and by about 0.3 e at most, in perchlorates, where our DFT code's match a calculation with all the electrons."}, "notes": ["A Bader charge is not an oxidation state: in a salt it's usually smaller, and in an alloy it also counts how the atoms share the space.", "Our own script averages the atoms' charges, and gives any maximum of the density on a bond between two like atoms of a non-metal or metalloid to those atoms.", "Electrons between the atoms, as in an electride, count as an atom's unless the density has a maximum there.", "The values leave out spin–orbit coupling."], "structure": {"cell": {"a": 4.443, "c": 21.088}, "sites": [["Mg", "6c", 0, 0, 0.1276], ["Mg", "6c", 0, 0, 0.3809], ["Rh", "3a", 0, 0, 0], ["Pt", "6c", 0, 0, 0.2542]], "relaxed_in": "r²SCAN", "starting_structure": "a calculated one from the Alexandria database"}, "values": {"mean_charges_e": {"Mg": 1.57, "Rh": -1.23, "Pt": -2.53}, "mean_basin_volumes_Å3": {"Mg": 6.0, "Rh": 22.9, "Pt": 36.7}}, "ground_state": {"method": "r²SCAN", "program": "our DFT code", "energy_above_hull_meV_per_atom": 53, "magnetic_order": "none"}, "run_times": {"this_property": ["Our DFT code, r²SCAN single point with Bader charges (7 atoms, 864 k-points): 20 s on 4 vCPUs (AMD EPYC)."]}}